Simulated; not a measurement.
{"formula": "Cd2UO5", "space_group": "C2/c", "property": "electronic permittivity and Born charges", "method": {"name": "HSE06 perturbation theory, with the ions held, on the structure from r²SCAN", "program": "dft", "known_error": "In our tests of HSE06 on 19 crystals without moments, the electronic permittivity was typically 2% from the measured one, and at worst 35% too low, but no tested crystal had Pa or a heavier actinide."}, "notes": ["The indices and the reflectance, at normal incidence, hold well below the gap and above the vibrations, and the polarisability is by Clausius and Mossotti's relation. A single permittivity is a mean over directions, and the single index and the reflectance follow from the mean electronic permittivity. The principal indices are listed lowest first, and the birefringence is their spread.", "Tensors have x along a and y in the plane of a and b, and a Born tensor is that of the atom at its site's listed position, with a row for each direction of the field. An element's sites are numbered in the structure's order.", "The structure's stability wasn't tested in HSE06.", "The values leave out spin–orbit coupling.", "The remaining notes are on the crystal's structure and ground state.", "Where empty 5f levels set the gap, that in r²SCAN can be far narrower than a hybrid functional's, and we haven't tested it against measurement.", "With spin–orbit coupling a gap in r²SCAN is usually too narrow, so it needn't be nearer the real one than the gap without."], "values": {"electronic_permittivity": 4.08, "refractive_index": 2.02, "principal_refractive_indices": [1.964, 2.048, 2.049], "birefringence": 0.084, "reflectance_below_the_gap": 0.114, "electronic_polarisability_Å3_per_formula_unit": 14.2, "electronic_permittivity_tensor": [[4.14, 0, 0.12], [0, 4.2, 0], [0.12, 0, 3.91]], "born_charges_e": [{"site": "Cd", "mean": 2.58, "tensor": [[2.67, -0.22, 0.07], [0.03, 2.73, 0.28], [0.06, -0.14, 2.34]]}, {"site": "U", "mean": 5.94, "tensor": [[5.83, -0.24, 0.31], [0.27, 6.24, 0.08], [0.43, -0.18, 5.75]]}, {"site": "O1", "mean": -2.44, "tensor": [[-1.66, 0, 1.0], [0, -2.23, 0], [0.95, 0, -3.44]]}, {"site": "O2", "mean": -2.11, "tensor": [[-1.84, -1.23, 0.33], [-1.33, -2.91, 0.21], [0.38, 0.39, -1.58]]}, {"site": "O3", "mean": -2.22, "tensor": [[-2.92, -0.58, -1.05], [-0.57, -1.82, -0.51], [-1.13, -0.7, -1.91]]}]}, "structure": {"cell": {"a": 11.642, "b": 5.368, "c": 8.045, "beta": 111.25}, "sites": [["Cd", "8f", 0.1503, 0.4813, 0.2776], ["U", "4a", 0, 0, 0], ["O", "4e", 0, 0.1943, 0.25], ["O", "8f", 0.0906, 0.2954, 0.9681], ["O", "8f", 0.1656, 0.1723, 0.6377]], "relaxed_in": "r²SCAN", "starting_structure": "a calculated one from the Materials Project"}, "ground_state": {"method": "r²SCAN", "program": "dft", "energy_above_hull_meV_per_atom": 22, "magnetic_order": "none"}, "run_times": {"this_property": ["HSE06 single point (16 atoms, 30 k-points): 51 s on 16 vCPUs (AMD EPYC).", "HSE06 DFPT permittivity and Born charges with their ground state (16 atoms, 30 k-points): 12 min on 16 vCPUs (AMD EPYC).", "Together these used 3.4 vCPU-hours."]}}